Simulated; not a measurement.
{"material": "amorphous As₄₅Se₅₅", "family": "selector and phase-change alloys", "design": {"base": "Se", "second": "As", "second_percent": 45, "third": null, "third_percent": 0, "fourth": null, "fourth_percent": 0}, "nominal_atomic_percent": {"As": 45.0, "Se": 55.0}, "method": "One cell of this glass, which learned potentials quenched from the melt and DFT then relaxed. One cell's values scatter about the glass's. The melts were cooled under a load, which was chosen to bring six trial glasses near their measured densities. So fast a quench leaves more disorder than a real glass has, and the composition may really crystallise or unmix. VASP then calculated the cells in r²SCAN+rVV10 at one k-point, without spin. A cell counts as relaxed if no force is over 0.15 eV/Å. A learned potential proposes how the ions follow a strain or a field, and directions in which it slides are pinned. That can leave one cell's modulus a fifth too high. The moduli are Voigt's averages, an upper bound. Neighbours are counted within 0.4 Å of the sum of their covalent radii but not across four-membered rings, and their means are over the atoms. The mean bond length averages each kind of bond's median. The formation energy is from the elements' crystals and molecules, whose runs had their own cutoff and k-meshes, with no correction. The electrons' responses are plain r²SCAN's. The spectrum is of independent electrons on a finer mesh, with the empty bands raised by HSE06's shift. Tauc's line is fitted where α is 100,000 to 400,000 per cm. The index is at 1550 nm, from that spectrum alone. The index leaves out the defects' absorption, below the Tauc gap or under 0.25 eV in r²SCAN. A nearly gapless cell's index can be a fifth from the others'.", "check_against_measurements": {"summary": "Against measurements on chalcogenide films and glasses, this method's mean error, and its root-mean-square error in a change, were: density 3% low and 4% (32 cases, and 1 with no value); Young's modulus 14% low and 20% (32 cases); index 7% high and 11% (18 cases); dielectric constant κ 4% high and 24% (8 cases, and 2 with no value); Tauc gap 22% low and 29% (27 cases). Over amorphous materials of all sorts, they were 1% high and 2% for 50 bond lengths, and 1% high and 13% for 53 coordination numbers. Between like materials the Tauc gap did no better than predicting no change. There were too few cases to judge dielectric constant κ. No formation energy or thermal conductivity was compared.", "properties": {"density": {"bar": "met", "least_change_taken_as_resolved": "10%"}, "Young's modulus": {"bar": "missed, with an error in a change of 20%, against a bar of 13% and 44% for predicting no change", "least_change_taken_as_resolved": "22%"}, "refractive index": {"bar": "missed, with an error in a change of 11%, against a bar of 3.5% and 22% for predicting no change", "least_change_taken_as_resolved": "13%"}, "mean bond length": {"bar": "missed, with an error in a change of 2.7% among films, against a bar of 2% and 22% for predicting no change", "least_change_taken_as_resolved": "4%"}, "mean coordination number": {"bar": "missed, with an error in a change of 13% (15% among films), against a bar of 10% and 69% for predicting no change", "least_change_taken_as_resolved": "17%"}}, "failed": {"Tauc gap, between like materials": "an error in a change of 29%, against a bar of 9% and 24% for predicting no change"}}, "atoms_in_the_cell": {"As": 44, "Se": 54}, "density_g_per_cm3": 4.415, "youngs_modulus_gpa": 13.282, "mean_coordination": 2.469, "mean_bond_length_angstrom": 2.436, "formation_energy_ev_per_atom": -0.022, "static_dielectric_constant": 12.544, "refractive_index": 2.946, "tauc_gap_ev": 1.442, "bulk_modulus_gpa": 12.667, "shear_modulus_gpa": 5.011, "electronic_dielectric_constant": 8.22, "hse06_gap_between_levels_at_gamma_ev": 1.495, "failures": [], "structure_from_the_learned_potential": {"cubic_cell_side_angstrom": 14.162, "positions_angstrom": {"As": [[13.884, 3.168, 2.989], [13.829, 2.602, 9.04], [12.063, 3.967, 7.92], [0.431, 8.144, 0.619], [6.576, 12.307, 3.692], [3.633, 3.191, 1.704], [9.669, 9.873, 9.342], [3.158, 0.194, 7.836], [5.592, 8.247, 4.362], [1.145, 13.812, 4.151], [8.662, 0.095, 12.726], [13.785, 5.57, 2.35], [8.892, 5.24, 12.385], [8.574, 8.368, 12.386], [10.911, 1.818, 7.288], [1.172, 12.56, 6.451], [3.709, 11.269, 2.885], [10.633, 9.503, 11.654], [3.267, 7.599, 9.919], [8.745, 3.223, 9.683], [9.566, 5.718, 5.411], [6.902, 3.835, 2.431], [7.618, 7.172, 7.665], [1.156, 8.479, 7.049], [13.226, 14.084, 9.429], [5.786, 3.551, 11.586], [0.446, 8.666, 3.1], [11.812, 10.957, 3.157], [10.928, 13.435, 0.789], [11.804, 3.572, 4.368], [10.368, 4.256, 2.424], [11.726, 4.494, 0.246], [6.446, 13.86, 7.844], [4.024, 7.969, 13.688], [13.966, 8.735, 10.458], [12.06, 10.673, 7.458], [7.435, 12.561, 11.288], [4.495, 4.686, 5.04], [3.778, 13.114, 11.353], [2.724, 3.911, 9.673], [13.471, 14.134, 6.916], [6.049, 10.521, 14.115], [9.022, 11.6, 5.43], [3.396, 13.719, 0.509]], "Se": [[5.074, 9.523, 12.128], [2.772, 5.913, 8.266], [0.956, 6.526, 4.064], [8.446, 13.299, 0.769], [1.455, 7.237, 11.475], [6.669, 3.623, 4.818], [14.141, 10.469, 5.991], [2.544, 0.63, 10.136], [5.668, 1.878, 1.7], [8.217, 13.781, 4.662], [5.056, 1.613, 7.328], [1.142, 5.83, 0.522], [1.419, 11.96, 2.617], [2.419, 9.594, 8.75], [11.985, 5.832, 5.129], [6.753, 4.851, 13.399], [3.546, 9.577, 4.654], [11.808, 11.209, 0.749], [8.611, 2.477, 7.406], [9.199, 8.004, 6.032], [3.786, 4.855, 11.73], [6.722, 10.86, 5.647], [4.438, 13.283, 4.089], [10.958, 0.746, 9.447], [13.134, 0.044, 3.525], [2.094, 1.583, 0.804], [10.248, 3.31, 13.006], [12.747, 2.435, 0.969], [7.384, 9.11, 9.078], [13.443, 7.702, 8.335], [10.451, 4.953, 9.373], [12.181, 8.577, 3.205], [8.413, 10.379, 13.678], [4.626, 6.257, 3.22], [1.971, 12.829, 12.971], [10.958, 13.521, 12.547], [9.424, 10.531, 3.3], [2.988, 3.071, 4.033], [5.853, 8.413, 1.107], [9.125, 12.173, 9.594], [11.591, 12.751, 6.362], [2.405, 9.511, 0.354], [1.23, 2.772, 7.315], [9.129, 6.176, 3.06], [6.632, 0.406, 10.164], [5.415, 7.441, 6.661], [12.88, 11.489, 9.487], [0.58, 3.973, 10.766], [9.576, 6.849, 14.029], [6.77, 4.626, 9.624], [12.061, 7.576, 11.413], [4.56, 12.365, 8.053], [8.897, 2.427, 2.255], [5.016, 0.282, 12.986]]}}, "structure_relaxed_by_dft": {"cubic_cell_side_angstrom": 14.168, "positions_angstrom": {"As": [[14.069, 3.025, 2.738], [13.655, 2.735, 9.112], [11.886, 4.141, 7.98], [0.492, 8.222, 0.609], [6.633, 12.132, 3.838], [3.798, 3.396, 1.538], [9.746, 9.843, 9.302], [3.059, 0.303, 7.793], [5.764, 8.164, 4.454], [1.32, 13.842, 4.203], [8.385, 0.013, 12.793], [13.87, 5.459, 2.104], [8.794, 5.25, 12.456], [8.707, 8.388, 12.393], [10.723, 1.984, 7.327], [1.15, 12.794, 6.571], [3.817, 11.209, 2.93], [10.75, 9.568, 11.619], [3.295, 7.617, 9.839], [8.573, 3.404, 9.794], [9.817, 5.64, 5.43], [7.058, 3.715, 2.361], [7.799, 7.01, 7.701], [1.115, 8.533, 6.986], [13.1, 0.039, 9.427], [5.652, 3.691, 11.69], [0.504, 8.571, 3.139], [11.748, 10.912, 3.198], [10.708, 13.365, 0.926], [12.064, 3.464, 4.279], [10.504, 4.142, 2.417], [11.716, 4.258, 0.147], [6.351, 13.973, 7.816], [4.128, 7.918, 13.82], [13.998, 8.814, 10.417], [12.133, 10.76, 7.394], [7.373, 12.438, 11.209], [4.601, 4.546, 4.99], [3.41, 13.018, 11.339], [2.588, 3.967, 9.661], [13.386, 0.157, 6.918], [6.134, 10.486, 14.125], [9.098, 11.423, 5.507], [3.165, 13.976, 0.463]], "Se": [[5.192, 9.374, 12.179], [2.675, 5.926, 8.215], [1.006, 6.356, 3.905], [8.224, 13.217, 0.835], [1.491, 7.355, 11.425], [6.713, 3.382, 4.717], [0.034, 10.627, 5.971], [2.327, 0.601, 10.089], [5.693, 1.898, 1.452], [8.352, 13.604, 4.705], [4.99, 1.785, 7.529], [1.262, 5.933, 0.367], [1.493, 11.84, 2.858], [2.471, 9.602, 8.635], [12.221, 5.755, 5.022], [6.612, 5.06, 13.46], [3.726, 9.521, 4.725], [11.729, 11.19, 0.782], [8.444, 2.641, 7.522], [9.416, 7.892, 6.134], [3.638, 4.98, 11.739], [6.805, 10.771, 5.883], [4.558, 13.264, 4.07], [10.825, 0.858, 9.468], [13.325, 0.069, 3.493], [2.206, 2.058, 0.364], [10.02, 3.205, 13.071], [12.671, 2.182, 0.933], [7.512, 8.952, 9.116], [13.441, 7.742, 8.32], [10.319, 5.112, 9.496], [12.232, 8.558, 3.324], [8.498, 10.376, 13.721], [4.791, 6.218, 3.249], [1.639, 13.054, 13.028], [10.764, 13.681, 12.707], [9.384, 10.346, 3.336], [3.059, 3.062, 3.828], [5.966, 8.398, 1.188], [9.164, 12.147, 9.595], [11.585, 12.843, 6.331], [2.505, 9.553, 0.396], [1.076, 2.902, 7.386], [9.268, 6.053, 3.073], [6.547, 0.319, 10.183], [5.568, 7.205, 6.681], [12.92, 11.575, 9.445], [0.482, 4.077, 10.827], [9.713, 6.828, 13.994], [6.585, 4.763, 9.716], [12.167, 7.625, 11.481], [4.442, 12.485, 7.905], [9.021, 2.29, 2.374], [4.832, 0.109, 12.869]]}}, "run_times": ["melt and quench on a learned NEP in LAMMPS, and an anneal on PET-MAD-S 1.6, 6 runs (98 to 102 atoms): 1,092 to 1,535 s each on 4 vCPUs (AMD EPYC).", "r²SCAN+rVV10 relaxation in VASP, 6 runs (98 to 102 atoms): 554 to 2,174 s each on 16 vCPUs (AMD EPYC, Intel Xeon).", "r²SCAN response to a field in VASP, 4 runs (98 to 102 atoms): 1,520 to 2,463 s each on 16 vCPUs (AMD EPYC).", "r²SCAN+rVV10 force constants in VASP, 4 runs (98 to 102 atoms): 531 to 682 s each on 16 vCPUs (AMD EPYC).", "r²SCAN+rVV10 elastic constants in VASP, 6 runs (98 to 102 atoms): 700 to 1,324 s each on 16 vCPUs (AMD EPYC, Intel Xeon).", "HSE06 levels in VASP, 4 runs (98 to 102 atoms): 207 to 293 s each on 16 vCPUs (AMD EPYC, Intel Xeon).", "r²SCAN optical spectrum in VASP, 4 runs (98 to 102 atoms): 321 to 637 s each on 16 vCPUs (AMD EPYC)."]}